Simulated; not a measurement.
{"formula": "BaPtBr5", "space_group": "C2/c", "property": "optical response and colour of a metal", "method": {"name": "r²SCAN+rVV10", "program": "dft", "known_error": "In our tests on 21 metals, its reflectance near 633 nm missed the measured one by 4 percentage points in the median, but by 19 to 28 in copper, TiN and AuAl₂, and in an earlier test by 38 in VN."}, "notes": ["The spectrum is that of independent particles, without local fields or spin–orbit coupling. The free electrons' damping isn't calculated, but taken as 0.1 eV. The transitions between bands are smeared by 0.1 eV, and their lifetimes, which would smooth peaks and dips, are left out.", "A reflectance is a flat surface's at normal incidence, and the colour is that of its mirror reflection in daylight. They and ε are means over polarisations. The film is free-standing and has that mean ε, and the sunlight is AM1.5G. The sphere is far smaller than the wavelength, and a value for a range is a mean over photon energy.", "The lowest plasmon is taken as the first energy at which ε₁ rises through zero with an ε₂ under 2, or under 5 if that zero is sharp. The strongest peak of energy loss can lie far higher."], "caution": "Some of these results are doubtful; see the notes after them.", "structure": {"cell": {"a": 11.744, "b": 6.857, "c": 11.062, "beta": 113.7}, "sites": [["Ba", "4e", 0, 0.4821, 0.25], ["Pt", "4a", 0, 0, 0], ["Br", "4e", 0, 0.9722, 0.25], ["Br", "8f", 0.1234, 0.3017, 0.5479], ["Br", "8f", 0.1882, 0.1966, 0.1156]], "relaxed_in": "r²SCAN+rVV10", "starting_structure": "a calculated one from the Alexandria database"}, "values": {"unscreened_plasma_energy_of_free_electrons_eV": 2.51, "least_unscreened_plasma_energy_over_polarisations_eV": 0.07, "polarisation_of_plasmon_and_onset": "in the direction in which the crystal conducts best", "lowest_plasmon_eV": 2.32, "interband_onset_eV": null, "width_of_clear_window_above_plasmon_eV": 0.35, "reflectance_percent": {"450 nm": 20, "550 nm": 23, "633 nm": 33, "650 nm": 34}, "permittivity_at_633_nm": {"ε1": 4.2, "ε2": 0.95}, "interband_ε2": {"0.5 eV": 0.06, "0.75 eV": 0.22, "1 eV": 0.42, "1.25 eV": 0.51, "1.5 eV": 0.57, "2 eV": 0.92, "3 eV": 4.4, "5 eV": 3.8}, "colour_CIELAB": {"L*": 57, "a*": 9, "b*": 8, "C*": 13}, "sunlight_absorbed_by_an_opaque_piece_percent": 66, "daylight_through_a_10_nm_film_percent": 84, "width_of_hyperbolic_range_eV": 1.77, "absorption_of_a_small_sphere_in_water_um2_per_um3": {"400 to 700 nm": 13, "700 to 1350 nm": 13}, "mean_interband_ε2_from_800_to_2500_nm": 0.37}, "ground_state": {"method": "r²SCAN+rVV10", "program": "dft", "energy_above_hull_meV_per_atom": 47, "magnetic_order": "none"}, "notes_on_the_results": {"notes": ["The free electrons' plasma energy is 2.51 eV (4.3 along c, 0.1 along b and 0.1 perpendicular to the bc plane). The plasmon is given for light polarised in the direction in which the crystal conducts best. With the transitions between bands, the lowest plasmon lies at 2.32 eV, where that polarisation's ε₁ rises through zero and ε₂, with the free electrons' part, is 1.1.", "Up to 8 eV, the mean ε₂ of the transitions between bands has local peaks of 4.4 at 2.9 eV, 2.7 at 3.8 eV, 4.0 at 5.1 eV and 4.2 at 6.7 eV. For light polarised in the direction in which the crystal conducts best, the ε₂ of the transitions between bands is already over 1 at 0.3 eV, the lowest energy that is looked at, so no onset is given. But it falls under 1 higher up. Counting only energies below 5 eV, it stays there longest from 3.00 eV, and that stretch ends at 4.88 eV. It stays under 1 from the plasmon up to 2.67 eV, which is a clear window of 0.35 eV.", "At 633 nm, by axis, ε is −1.6 + 1.1i at 4° from c, 6.7 + 0.71i nearly perpendicular to the bc plane and 7.6 + 1.1i along b. Depending on the polarisation, the reflectance runs from 20 to 57%, a contrast of 37 points.", "Between 0.5 and 5 eV, a small sphere of it in water absorbs with its most prominent peak at 1.72 eV, where its cross-section for each volume is 53 μm² per μm³ and ε is −3.4 + 1.1i for the polarisation that absorbs most. The sphere's plasmon needs ε₁ near −3.5 and a small ε₂.", "From 0.3 eV, the lowest energy that is looked at, to 2.07 eV the crystal is hyperbolic: ε₁ is negative for one polarisation and positive for another, and in both larger in size than ε₂. The loss matters least at 0.74 eV, where ε is −35 + 5.0i along c and 6.3 + 0.09i along b. Its upper end is set by the negative ε₁, and just beyond it ε is −1.0 + 1.1i at 4° from c.", "Its free electrons move almost only along one direction. Such a metal often opens a gap by a Peierls distortion, which needs a larger cell or less symmetry than the relaxation allows.", "The remaining notes are on the crystal's structure and ground state.", "The crystal's relaxation moved far from the starting structure.", "The crystal's strongest bonds, judged by their lengths, formed layers before its relaxation, and now form a three-dimensional network.", "The ground state's bands, in r²SCAN+rVV10, touch or overlap only slightly, and that functional can close a real gap."]}, "run_times": {"this_property": ["r²SCAN+rVV10 single point with independent-particle optics (14 atoms, 84 k-points, 42-point k-mesh for the optics, 195 bands, k·p interpolation between the k-points): 48 s on 16 vCPUs (Intel Xeon)."]}}